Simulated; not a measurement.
{"formula": "TiTaO4", "space_group": "I4_1md", "property": "electric field gradients and quadrupole couplings", "method": {"name": "r²SCAN+U (U = 1.4 eV on Ti)", "program": "dft", "known_error": "In our tests on 74 crystals, none a known magnet or with a U, 83 quadrupole couplings lay typically 10% from the measured ones, but small ones can be far off, and in four salts with nearly degenerate d orbitals Fe's Mössbauer splittings were mostly 1.6 to 3 times too large."}, "notes": ["The gradients are for atoms at rest. Vzz is the tensor's principal value of largest size. A coupling is the size of eQVzz/h, for the isotope's tabulated quadrupole moment Q (Stone, IAEA, INDC(NDS)-0833, 2021). A site's number counts its element's sites in the structure's order.", "Spin–orbit coupling is left out, which can move the gradients at and beside Ta. In our tests it moved some heavy elements' by next to nothing, and Bi's in Bi₂Se₃ by over half.", "The gradients are those of the magnetic state, whose order, uneven filling of the orbitals or slight distortion can give a site a gradient or an asymmetry that the structure's symmetry forbids. Where it makes a site's atoms differ, the largest is given. An NQR line leaves out the hyperfine field of that order, which would split it.", "The remaining notes are on the crystal's structure and ground state.", "r²SCAN+U can choose the wrong magnetic order, or give one to a crystal that really has none.", "A U can give moments to a compound with one d electron that really has none, as it does the metal SrVO₃, and VO₂, whose ions really pair."], "caution": "Some of these results are doubtful; see the notes after them.", "values": {"sites": {"Ti": {"Vzz_1e21_V_per_m2": 3.33, "asymmetry": 0.06, "Vzz_axis": "at right angles to c (towards a neighbouring O)", "isotope": "49Ti", "quadrupole_coupling_size_MHz": 19.9, "highest_NQR_line_MHz": 4.26}, "Ta": {"Vzz_1e21_V_per_m2": -10.6, "asymmetry": 0.38, "isotope": "181Ta", "quadrupole_coupling_size_MHz": 816, "highest_NQR_line_MHz": 172}, "O1": {"Vzz_1e21_V_per_m2": -2.09, "asymmetry": 0.86, "isotope": "17O", "quadrupole_coupling_size_MHz": 1.29, "highest_NQR_line_MHz": 0.35}, "O2": {"Vzz_1e21_V_per_m2": 2.22, "asymmetry": 0.95, "isotope": "17O", "quadrupole_coupling_size_MHz": 1.37, "highest_NQR_line_MHz": 0.367}}}, "structure": {"cell": {"a": 6.655, "c": 6.192}, "sites": [["Ti", "4a", 0, 0, 0], ["Ta", "4a", 0, 0, 0.4887], ["O", "8b", 0, 0.1981, 0.7373], ["O", "8b", 0, 0.2017, 0.2631]], "relaxed_in": "r²SCAN+U (U = 1.4 eV on Ti)", "starting_structure": "a calculated one from the Materials Project"}, "ground_state": {"method": "r²SCAN+U", "program": "dft", "energy_above_hull_meV_per_atom": 0, "magnetic_order": "antiferromagnetic"}, "notes_on_the_results": {"notes": ["Where the asymmetry is near 1, Vzz's sign and axis say little.", "The remaining notes are on the crystal's structure and ground state.", "The electrons with a U may settle in several states, and this is the lowest that a search found in this cell."]}, "run_times": {"this_property": ["r²SCAN+U single point with electric field gradients (24 atoms, 128 k-points, spin-polarised): 54 s on 16 vCPUs (Intel Xeon)."]}}